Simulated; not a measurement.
{"formula": "Rb2CdHf3O8", "space_group": "R3m", "property": "band gap", "method": {"name": "HSE06, without phonons or spin–orbit coupling, but for the values that name the coupling", "program": "dft", "known_error": "In our tests on crystals other than halides to which it gave 4 to 6 eV, HSE06 missed 14 measured band gaps by 0.4 eV on average, nearly always too narrow, and 28 edges of absorption by as much, either way."}, "notes": ["The change that spin–orbit coupling makes to the gap is from HSE06 made self-consistent with it.", "Coordinates of k are in the reciprocal axes of the conventional cell."], "values": {"band_gap_eV": 4.79, "gap_type": "indirect", "valence_top_at": "zone-boundary point k = (0.5, 0, 0.5)", "conduction_bottom_at": "Γ", "least_direct_gap_eV": 5.11, "least_direct_gap_at": "Γ", "band_gap_with_spin_orbit_eV": 4.79, "least_direct_gap_with_spin_orbit_eV": 5.1}, "structure": {"cell": {"a": 6.499, "c": 20.436}, "sites": [["Rb", "3a", 0, 0, 0], ["Rb", "3a", 0, 0, 0.3542], ["Cd", "3a", 0, 0, 0.5233], ["Hf", "9b", 0.1664, 0.8336, 0.8329], ["O", "3a", 0, 0, 0.2183], ["O", "3a", 0, 0, 0.7821], ["O", "9b", 0.1557, 0.8443, 0.1172], ["O", "9b", 0.1858, 0.8142, 0.5544]], "relaxed_in": "r²SCAN", "starting_structure": "a calculated one from the Alexandria database"}, "ground_state": {"method": "r²SCAN", "program": "dft", "energy_above_hull_meV_per_atom": 69, "band_gap_eV": 3.87, "band_gap_with_spin_orbit_eV": 3.86, "magnetic_order": "none"}, "run_times": {"this_property": ["HSE06 single point with band energies, 2 runs (14 atoms): 11 s (16 k-points, bands at 1 k-point) and 18 s (25 k-points, bands at 3 k-points) on 16 vCPUs (AMD EPYC).", "HSE06+SOC single point with band energies (14 atoms, 16 k-points, bands at 1 k-point): 3.6 min on 16 vCPUs (Intel Xeon).", "Together these used 66 vCPU-minutes."]}}